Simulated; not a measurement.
{"series": "A metal's adatom takes a ligand from the terrace and desorbs (the metal and its face: Cu on Cu(100); the element that it takes: F; the atoms of that element that it already has: 1; its other ligands, which are O atoms: 0)", "what_changes": "the atoms of that element on the cell's terrace", "about": "These values are gathered from the members' own records, and the series may have further members that aren't given here. A pair of members is compared in the methods that have both. The methods disagree on it if two put it in opposite orders, each by more than any stated margin, and it's otherwise too close to tell if one is within that margin. Signs are counted likewise. A percentage is null where the mean size is within the margin. Agreement between methods doesn't show that they're right.", "quantities": [{"quantity": "the barrier to the ligand's uptake, from the lowest earlier minimum, in eV", "methods_and_checks": ["Plane-wave PAW DFT on slabs in the DFT code, with no zero-point terms. A learned potential proposed the structures, r²SCAN+rVV10 converged them, and any other method is a single point on those. This sort of step hasn't been checked against measurements. In a related check of 14 measured bonds of H, O, Cl and I atoms to metals, r²SCAN+rVV10 overbound by a mean 12% (28% in the four with a halogen), where RPBE erred by 5%. RPBE has no dispersion term, so can put a state that dispersion binds, as it does a large adsorbed molecule, far too high. The methods' agreement is therefore also counted without it. Each member's path starts from just one arrangement. So a difference of several tenths of an eV, or as much as a barrier itself, may only reflect the side from which the ligand comes, or a missed path."], "members": [{"member": "1", "note": "Its own record lists a doubt. The barrier counts from before a move of 2.5 Å to the path's start, whose own saddle wasn't located.", "r²SCAN+rVV10": 0.25, "rev-vdW-DF2": 0.21, "RPBE": 0.19}, {"member": "4", "note": "Its own record lists a doubt.", "r²SCAN+rVV10": 0.19, "rev-vdW-DF2": 0.17, "RPBE": 0.14}, {"member": "9", "note": "Its own record lists a doubt. The barrier's saddle is that of the approach across the terrace, with the new bond's atoms still 3.0 Å apart.", "r²SCAN+rVV10": 0.02, "rev-vdW-DF2": 0.0, "RPBE": -0.03}], "agreement": {"margin": 0.03, "all methods but RPBE": {"on_each_member's_sign": {"agree": 2, "disagree": 0, "too_close_to_tell": 1}, "on_each_pair's_order": {"agree": 3, "disagree": 0}}, "all methods": {"on_each_member's_sign": {"agree": 2, "disagree": 0, "too_close_to_tell": 1}, "on_each_pair's_order": {"agree": 3, "disagree": 0}}, "rev-vdW-DF2 against r²SCAN+rVV10": {"on_each_member's_sign": {"agree": 2, "disagree": 0, "too_close_to_tell": 1}, "on_each_pair's_order": {"agree": 3, "disagree": 0}, "mean_difference": -0.0267, "mean_absolute_difference_as_percent_of_the_mean_size": 17.4, "mean_absolute_difference_in_changes_between_members_as_percent_of_their_mean_size": 8.7}, "RPBE against r²SCAN+rVV10": {"on_each_member's_sign": {"agree": 2, "disagree": 0, "too_close_to_tell": 1}, "on_each_pair's_order": {"agree": 3, "disagree": 0}, "mean_difference": -0.0533, "mean_absolute_difference_as_percent_of_the_mean_size": 34.8, "mean_absolute_difference_in_changes_between_members_as_percent_of_their_mean_size": 4.3}}}, {"quantity": "the reaction energy of the ligand's uptake, to the lowest adsorbed product found, in eV", "methods_and_checks": ["Plane-wave PAW DFT on slabs in the DFT code, with no zero-point terms. A learned potential proposed the structures, r²SCAN+rVV10 converged them, and any other method is a single point on those. This sort of step hasn't been checked against measurements. In a related check of 14 measured bonds of H, O, Cl and I atoms to metals, r²SCAN+rVV10 overbound by a mean 12% (28% in the four with a halogen), where RPBE erred by 5%. RPBE has no dispersion term, so can put a state that dispersion binds, as it does a large adsorbed molecule, far too high. The methods' agreement is therefore also counted without it."], "members": [{"member": "1", "note": "Its own record lists a doubt.", "r²SCAN+rVV10": -0.12, "rev-vdW-DF2": -0.18, "RPBE": -0.26}, {"member": "4", "note": "Its own record lists a doubt.", "r²SCAN+rVV10": -0.18, "rev-vdW-DF2": -0.24, "RPBE": -0.35}, {"member": "9", "note": "Its own record lists a doubt.", "r²SCAN+rVV10": -0.59, "rev-vdW-DF2": -0.66, "RPBE": -0.8}], "agreement": {"margin": 0.03, "all methods but RPBE": {"on_each_member's_sign": {"agree": 3, "disagree": 0}, "on_each_pair's_order": {"agree": 3, "disagree": 0}}, "all methods": {"on_each_member's_sign": {"agree": 3, "disagree": 0}, "on_each_pair's_order": {"agree": 3, "disagree": 0}}, "rev-vdW-DF2 against r²SCAN+rVV10": {"on_each_member's_sign": {"agree": 3, "disagree": 0}, "on_each_pair's_order": {"agree": 3, "disagree": 0}, "mean_difference": -0.0633, "mean_absolute_difference_as_percent_of_the_mean_size": 21.3, "mean_absolute_difference_in_changes_between_members_as_percent_of_their_mean_size": 2.1}, "RPBE against r²SCAN+rVV10": {"on_each_member's_sign": {"agree": 3, "disagree": 0}, "on_each_pair's_order": {"agree": 3, "disagree": 0}, "mean_difference": -0.173, "mean_absolute_difference_as_percent_of_the_mean_size": 58.4, "mean_absolute_difference_in_changes_between_members_as_percent_of_their_mean_size": 14.9}}}, {"quantity": "the desorption energy of the lowest adsorbed product found, in eV", "methods_and_checks": ["Plane-wave PAW DFT on slabs in the DFT code, with no zero-point terms. A learned potential proposed the structures, r²SCAN+rVV10 converged them, and any other method is a single point on those. This sort of step hasn't been checked against measurements. In a related check of 14 measured bonds of H, O, Cl and I atoms to metals, r²SCAN+rVV10 overbound by a mean 12% (28% in the four with a halogen), where RPBE erred by 5%. RPBE has no dispersion term, so can put a state that dispersion binds, as it does a large adsorbed molecule, far too high. The methods' agreement is therefore also counted without it."], "members": [{"member": "1", "note": "Its own record lists a doubt.", "r²SCAN+rVV10": 3.46, "rev-vdW-DF2": 3.01, "RPBE": 2.19}, {"member": "4", "note": "Its own record lists a doubt.", "r²SCAN+rVV10": 3.42, "rev-vdW-DF2": 2.98, "RPBE": 2.12}, {"member": "9", "note": "Its own record lists a doubt.", "r²SCAN+rVV10": 3.09, "rev-vdW-DF2": 2.56, "RPBE": 1.52}], "agreement": {"margin": 0.03, "all methods but RPBE": {"on_each_member's_sign": {"agree": 3, "disagree": 0}, "on_each_pair's_order": {"agree": 2, "disagree": 0, "too_close_to_tell": 1}}, "all methods": {"on_each_member's_sign": {"agree": 3, "disagree": 0}, "on_each_pair's_order": {"agree": 2, "disagree": 0, "too_close_to_tell": 1}}, "rev-vdW-DF2 against r²SCAN+rVV10": {"on_each_member's_sign": {"agree": 3, "disagree": 0}, "on_each_pair's_order": {"agree": 2, "disagree": 0, "too_close_to_tell": 1}, "mean_difference": -0.473, "mean_absolute_difference_as_percent_of_the_mean_size": 14.2, "mean_absolute_difference_in_changes_between_members_as_percent_of_their_mean_size": 24.3}, "RPBE against r²SCAN+rVV10": {"on_each_member's_sign": {"agree": 3, "disagree": 0}, "on_each_pair's_order": {"agree": 3, "disagree": 0}, "mean_difference": -1.38, "mean_absolute_difference_as_percent_of_the_mean_size": 41.5, "mean_absolute_difference_in_changes_between_members_as_percent_of_their_mean_size": 81.1}}}, {"quantity": "the reaction energy, to the product in the gas, in eV", "methods_and_checks": ["Plane-wave PAW DFT on slabs in the DFT code, with no zero-point terms. A learned potential proposed the structures, r²SCAN+rVV10 converged them, and any other method is a single point on those. This sort of step hasn't been checked against measurements. In a related check of 14 measured bonds of H, O, Cl and I atoms to metals, r²SCAN+rVV10 overbound by a mean 12% (28% in the four with a halogen), where RPBE erred by 5%. RPBE has no dispersion term, so can put a state that dispersion binds, as it does a large adsorbed molecule, far too high. The methods' agreement is therefore also counted without it."], "members": [{"member": "1", "note": "Its own record lists a doubt.", "r²SCAN+rVV10": 3.34, "rev-vdW-DF2": 2.84, "RPBE": 1.93}, {"member": "4", "note": "Its own record lists a doubt.", "r²SCAN+rVV10": 3.24, "rev-vdW-DF2": 2.73, "RPBE": 1.77}, {"member": "9", "note": "Its own record lists a doubt.", "r²SCAN+rVV10": 2.5, "rev-vdW-DF2": 1.9, "RPBE": 0.72}], "agreement": {"margin": 0.03, "all methods but RPBE": {"on_each_member's_sign": {"agree": 3, "disagree": 0}, "on_each_pair's_order": {"agree": 3, "disagree": 0}}, "all methods": {"on_each_member's_sign": {"agree": 3, "disagree": 0}, "on_each_pair's_order": {"agree": 3, "disagree": 0}}, "rev-vdW-DF2 against r²SCAN+rVV10": {"on_each_member's_sign": {"agree": 3, "disagree": 0}, "on_each_pair's_order": {"agree": 3, "disagree": 0}, "mean_difference": -0.537, "mean_absolute_difference_as_percent_of_the_mean_size": 17.7, "mean_absolute_difference_in_changes_between_members_as_percent_of_their_mean_size": 11.9}, "RPBE against r²SCAN+rVV10": {"on_each_member's_sign": {"agree": 3, "disagree": 0}, "on_each_pair's_order": {"agree": 3, "disagree": 0}, "mean_difference": -1.55, "mean_absolute_difference_as_percent_of_the_mean_size": 51.3, "mean_absolute_difference_in_changes_between_members_as_percent_of_their_mean_size": 44.0}}}]}